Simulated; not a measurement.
{"formula": "La2S3", "space_group": "Pnma", "property": "sound speeds, the Debye temperature, and rough estimates of the thermal conductivity", "method": {"name": "Christoffel's equation for sound, starting from the crystal as relaxed in vdW-DF-cx", "program": "VASP 6.6.1", "run_in": "vdW-DF-cx", "by_quantity": ["Debye temperature, longitudinal speed of sound, transverse speed of sound: vdW-DF-cx, from the elastic constants"], "in_general": "The elastic constants, from strained cells in the ground state's own method, give the speeds and the Debye temperature. Cahill's model gives the conductivity of a glass, and Slack's formula a rough one for the crystal, with no scattering calculated and the anharmonicity guessed from Poisson's ratio. In our test on 51 measured crystals, with r²SCAN's elastic constants, Slack's was typically off by a factor of 2.6, either way. The ground state's own program gives the stresses. Our own scripts fit the elastic constants to them, and apply the published formulas."}, "values": {"longitudinal_sound_speed_of_a_polycrystal_in_km/s": 5.0, "shear_sound_speed_of_a_polycrystal_in_km/s": 2.72, "Debye_mean_of_the_sound_speeds_in_km/s": 3.03, "highest_sound_speed_in_any_direction_in_km/s": 5.28, "lowest_sound_speed_in_any_direction_in_km/s": 2.46, "acoustic_impedance_of_a_polycrystal_in_MRayl": 25.6, "Debye_temperature_from_the_elastic_constants_in_K": 311, "least_lattice_thermal_conductivity_at_300_K_by_Cahill's_model_in_W/(m_K)": 0.64, "lattice_thermal_conductivity_at_300_K_by_Slack's_formula_in_W/(m_K)": 3.1}, "structure": {"cell": {"a": 7.507, "b": 4.127, "c": 15.683}, "sites": [["La", "4c", 0.1432, 0.25, 0.2045], ["La", "4c", 0.2646, 0.25, 0.9558], ["S", "4c", 0.0081, 0.25, 0.3896], ["S", "4c", 0.1458, 0.25, 0.7798], ["S", "4c", 0.371, 0.25, 0.567]], "relaxed_in": "vdW-DF-cx", "starting_structure": "a measured one from the Crystallography Open Database"}, "notes_on_the_results": {"notes": ["Sound, from the elastic constants by VASP's vdW-DF-cx: in a polycrystal 5.00 km/s lengthwise and 2.72 in shear, from a bulk modulus of 77.5 GPa, a shear modulus of 37.8 GPa and a density of 5.11 g/cm³. Its acoustic impedance is 25.6 MRayl.", "The three waves' speeds in km/s are 4.61, 2.97 and 2.79 along a; 5.25, 2.97 and 2.75 along b; 4.85, 2.79 and 2.75 along c. Over all directions they range from 2.46 to 5.28.", "Debye temperature: 311 K, from a mean speed of 3.03 km/s, which is over the single crystal's directions and weights the slowest waves most.", "Cahill's model gives 0.64 W/(m K) at 300 K for the conductivity that its lattice would have as a glass, which is roughly the least that it could have.", "Slack's formula gives 3.1 W/(m K) at 300 K, for 20 atoms in the primitive cell and a Grüneisen parameter of 1.71, which is only guessed from Poisson's ratio, 0.29. No scattering of phonons was calculated."]}, "run_times": {"this_calculation": ["The learned potential PET-OMat, finite-difference Hessian to precondition DFT's relaxation, 7 runs (20 atoms): 10 to 13 s each on 4 vCPUs (AMD EPYC), summing to 84 s.", "VASP, vdW-DF-cx relaxation in a fixed cell for the elastic constants, 7 runs (20 atoms, 112 k-points): from 7.1 min (2 steps) to 27 min (5 steps) on 32 vCPUs, summing to 92 min.", "Together these used 49 vCPU-hours."]}}